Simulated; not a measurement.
{"property": "binding energies and charge levels of a defect pair", "host": "germanium", "formula": "Ge", "space_group": "Fd-3m", "defect": "a vacancy of Ge next to an interstitial O", "symbol": "v_Ge–O_i", "method": "The defects' values and the gaps are calculated by DFT, and not measured. The main ones are the hybrid HSE06's, with r²SCAN's beside them where those were obtained. The program is the DFT code, a plane-wave PAW code, at 420 eV, with one mean-value k-point in each supercell. In every functional the cell is held at r²SCAN's lattice, and the host's sites and the distances between them are r²SCAN's. At each charge r²SCAN relaxed many starts in the small cell (sites, bonds made or broken, spins and random moves), and the best of those in the main cell. HSE06 then relaxed the best few at the charges that might be stable, with further starts where a carrier might settle on one atom. In the main cell the lowest states' energies add r²SCAN's change from that k-point to a 2×2×2 mesh. Charged cells have Kumagai and Oba's correction (Phys. Rev. B 89, 195205), by our own code, with the static permittivity. Band edges are the perfect crystal's in the same functional, a hybrid's from a coarse mesh plus r²SCAN's change to a fine one, and they aren't shifted to the measured gap. As a check of the size, r²SCAN's lowest structures were relaxed again in the large cell. There is no spin–orbit coupling, dispersion term or vibrational energy. Each run's spin is collinear and fixed. Open shells with no net spin were tried only on dangling bonds in a covalent crystal, or where some moments had turned over by themselves. Holes on separate anions were mostly tried only with parallel spins, so their net spin is undecided.", "known_error": "Against 60 measured levels of pairs, most of them in Si and none a deep one in an oxide, this method's HSE06 missed by 0.09 eV on average and by at most 0.42, so close levels or spins may be in the wrong order, and 14 of the 60 came out metastable or at or beyond a band's edge. Against 18 measured binding energies HSE06 missed by 0.21 eV on average and by at most 0.74, nearly always binding too strongly. Other functionals' values weren't checked against measurements. Levels in wide-gap oxides and nitrides are probably less sure, since they move with the share of exact exchange. The large cell moved about 95% of r²SCAN's levels and bindings by 0.09 eV or less, though it tends to move a layered host's further. Searching 61 defects again, with three times the random moves, found a lower state in HSE06 for 5 of them, by 0.2 to 0.5 eV, and at 7 of 183 stable charges.", "definitions": "The two parts are nearest neighbours of their kinds of site, and an interstitial lies beside its partner or on an atom beside it. A binding energy is the separate parts' energy less the pair's, so it's positive where they attract. At a fixed charge the parts share it in the cheapest way that their counted states allow, which may leave a hole (h⁺) or an electron (e⁻) to the crystal. At a given Fermi level each has its own stable charge, and electrons come and go at that level. A neutral defect is the lowest of its neutral state and its charged ones with their carriers given to the crystal, at the band's edge or self-trapped. Each charge has the lowest sites, shape and spin that were found for it, so a level may join states on unlike sites. Levels are thermodynamic. Stable charges, structures and unlabelled values are HSE06's. A level at or just beyond an edge is of a localised state, and may lie inside the real gap, above all where HSE06's is too narrow. Another functional's values are for the same charges, from its own valence band, and may lie outside its own gap. They're left out where no such state was obtained in it, or its lowest isn't counted. A state isn't counted if a carrier has over 30% of its weight spread on the far half of the atoms, so shallow, hydrogen-like levels are missing, and such a donor or acceptor shows as charged across the gap. Nor is one in which the host breaks down at an extreme charge, by joining its anions with more holes than the parts bring or by further atoms leaving their sites, though most that have a milder charge's shape do count, as do most pairs with v_O at +2. Such states weren't searched in full. A state's energy is its cell's less the perfect cell's, with its electrons exchanged at the valence band's top and no reservoir for its atoms. Its nearest atoms are in Å from its middle. An atom's moment is the spin in its share of the cell, which can be a neighbour's dangling bond's. A small v is a vacancy.", "notes_with_values_in_HSE06_unless_they_name_another_method": ["Some of these results are doubtful; see the notes after them."], "band_gap_eV": {"HSE06": 0.75, "r2SCAN": 0.35}, "binding_energies": {"at_fixed_charge": [{"reaction": "v_Ge(0) + O_i(0) → v_Ge–O_i(0)", "binding_eV": {"HSE06": 1.52, "r2SCAN": 1.21, "r2SCAN_in_the_large_cell": 1.28}}, {"reaction": "v_Ge(-1) + O_i(0) → v_Ge–O_i(-1)", "binding_eV": {"HSE06": 1.38, "r2SCAN": 1.19, "r2SCAN_in_the_large_cell": 1.23}}, {"reaction": "v_Ge(-2) + O_i(0) → v_Ge–O_i(-2)", "binding_eV": {"HSE06": 1.14, "r2SCAN": 1.03, "r2SCAN_in_the_large_cell": 1.05}}], "by_fermi_level_in_HSE06": [{"fermi_level": "the valence band's top", "reaction": "v_Ge(0) + O_i(0) → v_Ge–O_i(0)", "binding_eV": {"HSE06": 1.52}}, {"fermi_level": "mid-gap", "reaction": "v_Ge(-2) + O_i(0) → v_Ge–O_i(-1) + e⁻", "binding_eV": {"HSE06": 1.34}}, {"fermi_level": "the conduction band's bottom", "reaction": "v_Ge(-4) + O_i(0) → v_Ge–O_i(-2) + 2 e⁻", "binding_eV": {"HSE06": 0.93}}], "between_neutral_defects_in_HSE06": {"binding_eV": {"HSE06": 1.52}, "with_their_carriers_in_the_crystal": []}}, "stable_charges_in_HSE06": [0, -1, -2], "charge_transition_levels": [{"transition": "(0/-1)", "above_valence_band_eV": {"HSE06": 0.3, "r2SCAN": 0.14, "r2SCAN_in_the_large_cell": 0.16}, "below_conduction_band_in_HSE06_eV": 0.45}, {"transition": "(-1/-2)", "above_valence_band_eV": {"HSE06": 0.58, "r2SCAN": 0.4, "r2SCAN_in_the_large_cell": 0.41}, "below_conduction_band_in_HSE06_eV": 0.17}], "parts_alone": {"v_Ge": {"stable_charges_in_HSE06": [0, -1, -2, -3, -4], "charge_transition_levels": [{"transition": "(0/-1)", "above_valence_band_eV": {"HSE06": 0.17, "r2SCAN": 0.11, "r2SCAN_in_the_large_cell": 0.1}, "below_conduction_band_in_HSE06_eV": 0.58}, {"transition": "(-1/-2)", "above_valence_band_eV": {"HSE06": 0.33, "r2SCAN": 0.24, "r2SCAN_in_the_large_cell": 0.24}, "below_conduction_band_in_HSE06_eV": 0.42}, {"transition": "(-2/-3)", "above_valence_band_eV": {"HSE06": 0.58, "r2SCAN": 0.46, "r2SCAN_in_the_large_cell": 0.39}, "below_conduction_band_in_HSE06_eV": 0.17}, {"transition": "(-3/-4)", "above_valence_band_eV": {"HSE06": 0.71, "r2SCAN": 0.59, "r2SCAN_in_the_large_cell": 0.55}, "below_conduction_band_in_HSE06_eV": 0.04}], "levels_at_or_just_beyond_an_edge_in_HSE06": [{"transition": "(+1/0)", "above_valence_band_eV": {"HSE06": -0.02, "r2SCAN": -0.18, "r2SCAN_in_the_large_cell": -0.07}, "below_conduction_band_in_HSE06_eV": 0.77}]}, "O_i": {"stable_charges_in_HSE06": [0], "charge_transition_levels": []}}, "states": [{"method": "HSE06, with r²SCAN's change to the finer mesh in its energy", "charge": 0, "stable_for_fermi_levels_eV": [0.0, 0.3], "net_spin_μB": 0, "structure": "One O lies 0.99 Å from a 4-fold site of Ge, with 2 Ge at 1.83 to 1.84 Å.", "energy_eV": {"HSE06": 3731.834}, "of_which_Kumagai_Oba_correction_eV": 0, "nearest_atoms": ["O 0.00 0.00 0.00", "Ge -1.23 0.60 1.23", "Ge 1.23 0.59 -1.23", "Ge 1.14 -2.47 1.14", "Ge -1.14 -2.47 -1.14", "Ge -0.04 1.91 -2.85", "Ge 2.85 1.91 0.04", "Ge -2.85 1.91 -0.04", "Ge 0.04 1.91 2.85"], "next_state_found": {"method": "HSE06, with r²SCAN's change to the finer mesh in its energy", "higher_by_eV": {"HSE06": 0.09}, "net_spin_μB": 0, "structure": "One O lies 0.85 Å from a 4-fold site of Ge, with 3 Ge at 2.01 to 2.04 Å."}}, {"method": "HSE06, with r²SCAN's change to the finer mesh in its energy", "charge": -1, "stable_for_fermi_levels_eV": [0.3, 0.58], "net_spin_μB": 1, "structure": "One O lies between the sites, with 2 Ge at 1.82 Å. A 4-fold site of Ge is empty, 1.09 Å from the O. Its largest moments, in μB, are 0.21 on Ge and 0.17 on Ge.", "energy_eV": {"HSE06": 3732.137}, "of_which_Kumagai_Oba_correction_eV": 0.111, "nearest_atoms": ["O -0.02 -0.55 0.02", "Ge -1.21 -1.06 -1.25", "Ge 1.26 -1.06 1.22", "Ge 1.16 1.92 -1.16", "Ge -1.12 1.94 1.12", "Ge -2.84 -2.36 0.03", "Ge -0.03 -2.36 2.85", "Ge 0.08 -2.35 -2.88", "Ge 2.88 -2.35 -0.08"], "next_state_found": {"method": "HSE06, with r²SCAN's change to the finer mesh in its energy", "higher_by_eV": {"HSE06": 0.37}, "net_spin_μB": 1, "structure": "One O lies 0.88 Å from a 4-fold site of Ge, with 3 Ge at 2.02 to 2.03 Å. Its largest moments, in μB, are 0.10 on Ge."}}, {"method": "HSE06, with r²SCAN's change to the finer mesh in its energy", "charge": -2, "stable_for_fermi_levels_eV": [0.58, 0.75], "net_spin_μB": 0, "structure": "One O lies between the sites, with 2 Ge at 1.81 Å. A 4-fold site of Ge is empty, 1.23 Å from the O.", "energy_eV": {"HSE06": 3732.716}, "of_which_Kumagai_Oba_correction_eV": 0.346, "nearest_atoms": ["O -0.05 -0.61 0.05", "Ge 1.29 -1.00 1.20", "Ge -1.20 -1.00 -1.29", "Ge 1.19 1.86 -1.19", "Ge -1.09 1.88 1.09", "Ge 0.00 -2.29 2.83", "Ge -2.83 -2.28 0.00", "Ge 2.91 -2.27 -0.12", "Ge 0.12 -2.27 -2.91"], "next_state_found": {"method": "HSE06, with r²SCAN's change to the finer mesh in its energy", "higher_by_eV": {"HSE06": 0.22}, "net_spin_μB": 0, "structure": "One O lies between the sites, with 2 Ge at 1.78 to 1.80 Å. A 4-fold site of Ge is empty, 2.25 Å from the O. Of the host's other atoms, these have drawn together: Ge–Ge from 4.01 to 2.72 Å. Of the host's other atoms, these have drawn apart: Ge–Ge from 2.46 to 3.35 Å."}}, {"method": "HSE06, with r²SCAN's change to the finer mesh in its energy", "charge": -3, "stable_for_fermi_levels_eV": null, "net_spin_μB": 1, "structure": "One O lies between the sites, with 2 Ge at 1.79 Å. A 4-fold site of Ge is empty, 2.29 Å from the O. Of the host's other atoms, these have drawn together: Ge–Ge from 4.01 to 2.71 Å. Of the host's other atoms, these have drawn apart: Ge–Ge from 2.46 to 3.34 Å. Its largest moments, in μB, are 0.14 on Ge and 0.11 on Ge.", "energy_eV": {"HSE06": 3733.831}, "of_which_Kumagai_Oba_correction_eV": 0.708}], "search": {"charges_tried": [-4, -3, -2, -1, 0, 1, 2], "r2SCAN_relaxations_in_the_small_cell": 452, "r2SCAN_relaxations_in_the_main_cell": 54, "HSE06_relaxations": 13}, "host_crystal": {"lattice": "relaxed in r²SCAN", "primitive_cell_Å": ["0.0000 2.8377 -2.8377", "-2.8373 -2.8377 0.0000", "0.0000 2.8377 2.8377"], "atoms_Å": ["Ge -2.1280 0.7094 -2.1283", "Ge -0.7093 2.1283 2.1283"], "static_permittivity_in_r2SCAN_xx_yy_zz": [17.6, 17.6, 17.6], "supercells": {"small": {"atoms": 64, "nearest_image_Å": 11.3}, "main": {"atoms": 216, "nearest_image_Å": 17.0, "matrix": [[3, 6, 3], [3, 0, 3], [3, 0, -3]], "k_point": [0.23, -0.23, -0.25]}, "large": {"atoms": 440, "nearest_image_Å": 23.7}}}, "notes_on_the_results": {"notes_with_values_in_HSE06_unless_they_name_another_method": ["v_Ge(0) has another spin within 0.1 eV, so its spin is undecided.", "v_Ge(-1) has another spin within 0.1 eV, so its spin is undecided.", "v_Ge(-2) has another spin within 0.1 eV, so its spin is undecided."]}, "run_times": ["search of many r²SCAN relaxations, four at a time, in the small cell, 13 runs (63 to 65 atoms): 1,444 to 2,724 s each on 16 vCPUs (AMD EPYC).", "r²SCAN relaxation, in the main cell: 79 s on 32 vCPUs (AMD EPYC).", "r²SCAN relaxation, in the main cell, 54 runs: 6 to 25 s each on one H100.", "HSE06 band edges, in the primitive cell (2 atoms): 10 s on 32 vCPUs (AMD EPYC).", "r²SCAN band edges, in the primitive cell, 2 runs (2 atoms): 6 to 20 s each on 32 vCPUs (AMD EPYC).", "HSE06 relaxation, in the main cell, 14 runs: 16 to 54 s each on one H100.", "r²SCAN single point, in the main cell on 2×2×2 k-points: 239 s on 32 vCPUs (AMD EPYC).", "r²SCAN single point, in the main cell on 2×2×2 k-points, 22 runs: 10 to 19 s each on one H100.", "r²SCAN single point, in the main cell, 9 runs: 5 to 8 s each on one H100.", "r²SCAN relaxation, in the large cell, 4 runs: 14 to 47 s each on one H100."]}